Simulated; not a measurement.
{"formula": "V2O3F3", "space_group": "Cm", "property": "relaxed structure and formation energy", "method": {"name": "r²SCAN+U+rVV10 (U = 1 eV on V)", "program": "dft", "known_error": "On oxides and halides with a U in our tests, it missed measured formation enthalpies by 0.03 eV per atom and volumes by 2% on average; but in 131 F-rich crystals, r²SCAN+rVV10, mostly without a U, made every volume smaller than the measured one, by 6% on average. Its competing phases and elements may have used any of our builds. Put on one zero, their energies agreed within 0.13 meV per atom in nine of ten, but about one magnetic run in fifty ended in another state."}, "notes": ["The hull is built from a list of measured and predicted phases of these elements, in the same method. Most of those were relaxed by a learned potential and then loosely by DFT, which in a few left the potential's cell as it was.", "The energies of the metals with a U, and of O₂, F₂ and Cl₂, each have a shift that is fitted to measured formation enthalpies.", "In our tests on fluorides of Cr and Co, the method favoured the metal's higher valence by about 0.2 eV per metal atom, which bears on the energy above the hull.", "A label such as V1 counts that element's sites, in the structure's order.", "The formation energy is relative to V's fitted energy, O₂'s fitted energy and F₂'s fitted energy.", "Its gap is called direct or indirect in the zone of the magnetic cell, which is twice as large as the crystal's primitive cell and folds its bands.", "In our tests on six oxides and oxyhalides of Ti or V with one d electron, the gap in r²SCAN with a U was 0.1 to 0.7 eV too narrow in three, but about 0.8 too wide in the three whose measured gaps are only 0.1 to 0.2 eV.", "r²SCAN+U+rVV10 can choose the wrong magnetic order, or give one to a crystal that really has none.", "A U can give moments to a compound with one d electron that really has none, as it does the metal SrVO₃, and VO₂, whose ions really pair."], "caution": "Some of these results are doubtful; see the notes after them.", "values": {"formation_energy_eV_per_atom": -2.586, "energy_above_hull_meV_per_atom": 77, "band_gap_eV": 1.14, "gap_is_direct": false, "least_direct_gap_eV": 1.4, "density_g_per_cm3": 3.73, "volume_Å3_per_atom": 11.52, "magnetic_order": "antiferromagnetic", "kind_of_order_is_decided_in_this_method": false, "net_moment_μB_per_formula_unit": 0.0, "dimensions_of_bonding": 2, "is_polar": true, "nearest_neighbours_Å": {"V–O": 1.65, "V–F": 1.89}, "neighbours": {"V1": "3 O (2 at 1.66 and 1 at 1.90 Å, the nearest two 96° apart) and 3 F (1 at 1.89 and 2 at 2.08 Å) [VO₃F₃ octahedron, uneven bonds, angles 71 to 97°]", "V2": "3 O (1 at 1.65 and 2 at 2.00 Å) and 3 F (2 at 1.90 and 1 at 2.06 Å) [VO₃F₃ octahedron, uneven bonds, angles 76 to 101°]", "O1": "2 V at 1.65 and 1.90 Å (170° apart)", "O2": "2 V at 1.66 and 2.00 Å (94° apart)", "F1": "2 V at 1.89 and 2.06 Å (168° apart)", "F2": "2 V at 1.90 and 2.08 Å (105° apart)"}, "shortest_distances_of_other_pairs_Å": {"V–V": 2.68}, "lowest_mixture_of_other_formulas": [{"formula": "VOF2", "space_group": "Cc", "share_of_atoms": 0.5, "formation_energy_eV_per_atom": -2.871, "structure_is_from": "our own calculations"}, {"formula": "VO2F", "space_group": "Cc", "share_of_atoms": 0.5, "formation_energy_eV_per_atom": -2.454, "structure_is_from": "the Materials Project"}], "energy_above_that_mixture_meV_per_atom": 77}, "structure": {"cell": {"a": 4.739, "b": 8.485, "c": 4.72, "beta": 103.83}, "sites": [["V", "2a", 0, 0, 0], ["V", "2a", 0.4847, 0, 0.4322], ["O", "2a", 0.6998, 0, 0.2054], ["O", "4b", 0.1881, 0.1451, 0.1917], ["F", "2a", 0.1958, 0, 0.696], ["F", "4b", 0.2049, 0.3582, 0.7127]], "relaxed_in": "r²SCAN+U+rVV10 (U = 1 eV on V)", "before_relaxation": {"source": "a calculated one from the Alexandria database", "space_group": "P1", "cell": {"a": 4.806, "b": 4.817, "c": 5.259, "alpha": 68.48, "beta": 78, "gamma": 76.34}, "sites": [["V", "1a", 0, 0, 0], ["V", "1a", 0.4338, 0.5138, 0.9982], ["O", "1a", 0.1548, 0.7074, 0.2565], ["O", "1a", 0.2038, 0.2913, 0.999], ["O", "1a", 0.2252, 0.8977, 0.7414], ["F", "1a", 0.6756, 0.192, 0.2511], ["F", "1a", 0.6952, 0.7923, 0.9998], ["F", "1a", 0.7451, 0.3789, 0.7456]]}}, "notes_on_the_results": {"notes": ["DFT reaches this structure both by itself and after a learned potential has taken the relaxation's first steps. No distortion of lower symmetry was looked for, except any that an order of spins or orbitals brings, so the crystal may be unstable against one.", "The crystal's relaxation began in space group P1 with 8 atoms in the primitive cell, and ended within 0.03 Å of the higher symmetry of space group Cm.", "Through its 3 O and 3 F, each V shares edges with 2 V, and corners with 2 V (V–O/F–V 168 to 170°).", "The strongest bonds, judged by their lengths, form layers, and the shortest contact between those is O–F at 2.91 Å.", "Another structure of this formula, one from the Materials Project in space group P1, lies 65 meV per atom below the crystal. That structure has a formation energy of −2.652 eV per atom and 11.8 Å³ per atom, and is listed with 24 atoms in its primitive cell. On its own mesh of k-points, that structure's gap is 1.1 eV in r²SCAN+U+rVV10 (a full calculation may find another magnetic order, and a gap that differs by about 1 eV).", "The magnetic order is undecided, since the lowest states are too close to rank with confidence.", "Occupations of the d shells' natural orbitals, out of 1 for each spin, with U = 1 eV on V: V1, majority 0.39, 0.34, 0.29, 0.28, 0.27 and minority 0.39, 0.32, 0.28 × 2, 0.27; V2, majority 0.97, 0.32, 0.28, 0.27, 0.25 and minority 0.28, 0.25, 0.21, 0.20, 0.09.", "The electrons with a U may settle in several states, and this is the lowest that a search found in this cell."]}, "run_times": {"relaxation_and_ground_state": ["The learned potential PET-OMat, first guess at the structure, which DFT may not use (8 atoms): 11 s on 4 vCPUs (AMD EPYC).", "r²SCAN+U+rVV10 single point, 13 runs: from 7 s (16 atoms, 32 k-points, spin-polarised, light settings) to 23 s (8 atoms, 100 k-points, spin-polarised) on 4 vCPUs (AMD EPYC), summing to 3.2 min.", "r²SCAN+U+rVV10 single point, 15 runs (spin-polarised, light settings): from 7 s (8 atoms, 144 k-points) to 27 s (16 atoms, 144 k-points) on 16 vCPUs (AMD EPYC), summing to 3.6 min.", "r²SCAN+U+rVV10 search for the lowest filling of the orbitals, 3 runs (spin-polarised, light settings): from 10 s (16 atoms, 12 k-points) to 35 s (8 atoms, 3×3×3 k-mesh) on 4 vCPUs (AMD EPYC), summing to 79 s.", "r²SCAN+U+rVV10 relaxation, 10 runs (spin-polarised): from 9 s (8 atoms, 120 k-points, 2 steps) to 41 s (16 atoms, 48 k-points, 12 steps) on 16 vCPUs (AMD EPYC), summing to 3.6 min.", "r²SCAN+U+rVV10 single point with band energies, 2 runs (16 atoms, 224 k-points, spin-polarised): 22 s (bands at 21 k-points) and 26 s (bands at 113 k-points) on 16 vCPUs (AMD EPYC).", "Together these used 2.5 vCPU-hours."]}}